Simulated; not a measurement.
{"formula": "Sc2Co2Ge", "space_group": "Immm", "property": "orbital make-up of the electronic states", "method": {"name": "r²SCAN, with Löwdin's projections of the states", "program": "our DFT code", "known_error": "In our tests on 61 crystals, our DFT code and VASP agreed within 0.05 eV on a centre and 1 point on a share nine times in ten, but another choice of orbitals often changes a share by 10 to 60% of itself, and typically moves a centre by 0.1 eV, or by 0.3 for an early metal's d and 0.7 for a metal's p."}, "notes": ["Our DFT code projects the states on free atoms' orbitals, made orthogonal by Löwdin's method, and our own script averages over energy, so counts and shares are approximate.", "A shell's centre is the mean energy of the middle 80% of its filled states, over all its element's atoms, and its marks are the means around their 10% and 90% points. Its count includes its share of the bonds, so a formally empty shell has one too.", "Energies are from the Fermi level, and states are counted down to −12 eV, or −17 for Sc 3d, Ge 4s and Ge 4p. A shell may have gaps between its marks, so its centre is a mean and needn't be a level. Weight in a distant band can pull a mark far out, and the centre too.", "Densities of states are of both spins, and are converged to about 5%, except beside narrow peaks and in dips. Those at the Fermi level are averaged over about 0.1 eV, so beside a steep edge they take in its tail.", "The rest of the states lies in shells that aren't named, such as most elements' outer s, or in no orbital, as between the atoms. Most metals' empty p shells aren't projected on, so their neighbours' counts and shares take in part of that weight.", "The d shell of Sc is wide enough to take in part of the neighbours' states, so its weight in the filled states and at the Fermi level can be too high.", "The remaining notes are on the crystal's structure and ground state.", "r²SCAN puts the magnetic metals Cr, Fe and Co too low in energy beside many of their compounds, so one that has been made can seem unstable, most of all where that element is among its competing phases.", "r²SCAN can give a metal moments that are too large, or that the real one lacks, and can choose the wrong order."], "values": {"filled_shells": {"Sc 3d": {"electrons_per_atom": 1.9, "centre_eV": -1.9, "lower_mark_eV": -4.8, "upper_mark_eV": -0.3}, "Co 3d": {"electrons_per_atom": 7.9, "centre_eV": -1.98, "lower_mark_eV": -3.5, "upper_mark_eV": -0.7}, "Ge 4s": {"electrons_per_atom": 1.4, "centre_eV": -9.28, "lower_mark_eV": -10.1, "upper_mark_eV": -4.9}, "Ge 4p": {"electrons_per_atom": 3.4, "centre_eV": -3.34, "lower_mark_eV": -5.3, "upper_mark_eV": -0.7}}, "states_at_the_fermi_level_per_eV_per_atom": 0.4, "mean_states_per_eV_per_atom_in_ranges_from_the_fermi_level": {"−1.5 to 0 eV": 1.08, "−0.3 to 0 eV": 0.76, "0 to 0.3 eV": 0.34, "0 to 1.5 eV": 0.76}, "shares_at_the_fermi_level_percent": {"Sc 3d": 37, "Co 3d": 37, "Ge 4p": 12, "the rest": 14}, "states_at_the_fermi_level_per_eV_per_atom_of_its_element": {"Sc 3d": 0.38, "Co 3d": 0.37, "Ge 4s": 0.009, "Ge 4p": 0.24}}, "structure": {"cell": {"a": 3.972, "b": 5.045, "c": 7.857}, "sites": [["Sc", "4i", 0, 0, 0.2961], ["Co", "4g", 0, 0.2799, 0], ["Ge", "2b", 0, 0.5, 0.5]], "relaxed_in": "r²SCAN", "starting_structure": "a calculated one from the Alexandria database"}, "ground_state": {"method": "r²SCAN", "program": "our DFT code", "energy_above_hull_meV_per_atom": 100, "magnetic_order": "ferromagnetic"}, "notes_on_the_results": {"notes": ["Within 1.5 eV of the Fermi level the density of states, per eV and atom and averaged over about 0.1 eV, is highest (1.51) at −1.45 eV. Within 1.5 eV of the Fermi level it is lowest (0.34) at +0.10 eV."]}, "run_times": {"this_property": ["Our DFT code, r²SCAN single point with density of states (5 atoms, 10×10×10 k-mesh, 19×19×19 k-mesh for the density of states, spin-polarised): 65 s on 16 vCPUs (Intel Xeon)."]}}